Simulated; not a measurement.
{"formula": "In4Sb3Se", "space_group": "I-42m", "property": "electric field gradients and quadrupole couplings", "method": {"name": "r²SCAN+rVV10", "program": "dft", "known_error": "In our tests on 74 crystals, 83 quadrupole couplings of various elements lay typically 10% from the measured ones, and within 25% four times in five, though small ones can be far off."}, "notes": ["The gradients are for atoms at rest. Vzz is the tensor's principal value of largest size. A coupling is the size of eQVzz/h, for the isotope's tabulated quadrupole moment Q (Stone, IAEA, INDC(NDS)-0833, 2021). A site's number counts its element's sites in the structure's order.", "Spin–orbit coupling is left out, which can move the gradients at and beside In and Sb. In our tests it moved some heavy elements' by next to nothing, and Bi's in Bi₂Se₃ by over half."], "caution": "Some of these results are doubtful; see the notes after them.", "structure": {"cell": {"a": 6.535, "c": 12.913}, "sites": [["In", "8i", 0.2453, 0.2453, 0.3772], ["Sb", "2a", 0, 0, 0], ["Sb", "4d", 0, 0.5, 0.25], ["Se", "2b", 0, 0, 0.5]], "relaxed_in": "r²SCAN+rVV10", "starting_structure": "a calculated one from the Alexandria database"}, "values": {"sites": {"In": {"Vzz_1e21_V_per_m2": 8.81, "asymmetry": 0.02, "isotope": "115In", "quadrupole_coupling_size_MHz": 165, "highest_NQR_line_MHz": 27.4}, "Sb1": {"Vzz_1e21_V_per_m2": -6.26, "asymmetry": 0.0, "Vzz_axis": "along c", "isotope": "121Sb", "quadrupole_coupling_size_MHz": 82.2, "highest_NQR_line_MHz": 24.7}, "Sb2": {"Vzz_1e21_V_per_m2": 3.22, "asymmetry": 0.0, "Vzz_axis": "along c", "isotope": "121Sb", "quadrupole_coupling_size_MHz": 42.3, "highest_NQR_line_MHz": 12.7}, "Se": {"Vzz_1e21_V_per_m2": -1.26, "asymmetry": 0.0}}}, "ground_state": {"method": "r²SCAN+rVV10", "program": "dft", "energy_above_hull_meV_per_atom": 103, "magnetic_order": "none"}, "notes_on_the_results": {"notes": ["By Löwdin's projections, Sb1's p orbital along the axis of Vzz holds 1.20 electrons, and the two across it 1.14 each on average; Sb2's p orbital along the axis of Vzz holds 1.15 electrons, and the two across it 1.17 each on average. These counts move charge from anions to cations, so they compare only between sites with like neighbours, and to about 0.03 electron. In our tests an imbalance of under 0.2 electron followed the gradient poorly.", "At In and Se, a coarser mesh of k-points may change the gradient by up to a quarter, or by 0.04 × 10²¹ V/m² where it is small."]}, "run_times": {"this_property": ["r²SCAN+rVV10 single point with electric field gradients, 2 runs (8 atoms): 15 s (800 k-points) and 22 s (1,600 k-points) on 16 vCPUs (AMD EPYC).", "r²SCAN+rVV10 single point (8 atoms, 392 k-points): 44 s on 4 vCPUs (AMD EPYC).", "Together these used 13 vCPU-minutes."]}}